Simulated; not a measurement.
{"material": "PbHfO₃/SrHfO₃ on SrHfO₃(001)", "family": "junctions of perovskite oxides", "design": {"substrate": "SrHfO3", "face": "001", "first": "PbHfO3", "second": "SrHfO3"}, "junction": "PbHfO₃/SrHfO₃ on SrHfO₃(001)", "structure": "perovskite", "substrate": "SrHfO₃", "face": "(001)", "method": {"program": "dft", "version": "0.2.0 for most permittivities and relaxations of superlattices", "settings": "PAW at 520 eV. Each layer is relaxed in r²SCAN as a strained bulk crystal. Its band edges are those of a dielectric-dependent hybrid, which is PBE0 with its share of exact exchange set once to the inverse of the layer's electronic permittivity in r²SCAN. r²SCAN adds the shifts from a finer k-mesh and from spin–orbit coupling. The potentials at the atoms of an r²SCAN superlattice line up the two layers, whose middles are held while the interfaces relax, and the barriers are the mean of its two interfaces'."}, "check_against_measurements": {"summary": "The barrier for holes was compared with five measured junctions (Schafranek et al., 2011; Treske et al., 2015; Baniecki et al., 2017; Kim et al., 2019; Hoffmann et al., 2026), which are too few for a verdict. Two of the five are photoemission values that their authors think 0.3 and 0.4 eV too small, and two more junctions were left out since laboratories disagree. Its mean error was 0.58 eV in a value, more than the measured values' mean size of 0.34 eV, and 0.43 eV in a change between two junctions, which beats predicting no change (0.73 eV) only through one of the five. Two barriers calculated as 1.1 eV were measured as 0.16 and 0.30 eV, and one calculated as −0.54 eV as 0.15 eV. HSE06, which hadn't been chosen beforehand, did better on the same five, with 0.37 eV in a value and 0.16 eV in a change. The barrier for electrons did worse than predicting no change, with a mean error of 1.2 eV on six junctions, whose values were derived from valence offsets and gaps, or from tunnelling fits that their authors call underestimates (Kim et al., 2017 and 2019; Cho et al., 2021). Alloys and the gaps are unchecked.", "properties": {"barrier for holes": {"bar": "missed, with too few cases, an error in a change of 0.43 eV, against a bar of 0.35 and 0.73 for predicting no change, and an error in a value of 0.58 eV, against a bar of 0.17", "least_change_taken_as_resolved": "0.75 eV"}}, "failed": {"barrier for electrons": "an error in a change of 0.83 eV, against a bar of 0.13 and 0.27 for predicting no change"}}, "warnings": "An alloy is one small ordered cell, the interfaces are undoped, and the atoms don't vibrate. Whether a layer could be grown, or would relax its strain, separate or take another structure, is untested. Each bulk layer keeps a centre of inversion, so a ferroelectric is calculated unpolarised. The superlattice's free planes can polarise. In five junctions with a titanate, barring their moves in the plane changed the r²SCAN line-up by up to 0.05 eV. Relaxed in the DFT code's r²SCAN, eleven alloys' lattice constants lay from 0.1% below to 0.8% above the interpolated ones, so an alloy's strains can be out by that much. Two B cations in equal amounts are in rock-salt order, whose gap may be far from a random alloy's. The layers share an AO plane at one interface and a BO₂ plane at the other, and the barriers are the mean of the two. Those planes leave no charge even where the cations' valences differ, so any electron gas is left out.", "definitions": "The barrier for electrons is the second layer's conduction edge less the first's, and that for holes is the first's valence edge less the second's. Of the four methods, the last is the result, and the only one that the check against measurements speaks of. The substrate only sets the lattice in the plane. Strain is positive under tension, against a lattice that in an alloy is interpolated linearly between calculated ones.", "barriers_from_the_first_layer_into_the_second_eV": {"r²SCAN": {"electrons": 0.861, "holes": 0.65}, "HSE06": {"electrons": 1.054, "holes": 0.966}, "dielectric-dependent hybrid": {"electrons": 1.268, "holes": 1.304}, "that hybrid with spin–orbit coupling": {"electrons": 1.6, "holes": 1.249}}, "calculated_alignment": "straddling (type I)", "layers": [{"material": "PbHfO₃", "is_an_ordered_model_of_an_alloy": false, "strains_along_the_cell_vectors_in_the_plane_percent": [-0.58, -0.58], "principal_strains_in_the_plane_percent": [-0.58, -0.58], "strain_along_the_growth_percent": 0.47, "mean_bonds_A": {"Hf–O": 2.086}, "mean_B_O_B_angles_degrees": {"in the plane": 158.4, "across the plane": 160.3}, "electronic_permittivity_r2scan": 5.77, "share_of_exact_exchange": 0.173, "orbitals_of_the_edges_r2scan": {"valence": {"O 2p": 0.761, "Pb 6s": 0.23}, "conduction": {"O 2s": 0.153, "O 2p": 0.087, "Hf 5s": 0.009, "Hf 6s": 0.008, "Hf 5d": 0.049, "Pb 6p": 0.691}}, "gap_eV": {"r²SCAN": 3.25, "HSE06": 3.822, "dielectric-dependent hybrid": 3.969, "that hybrid with spin–orbit coupling": 3.588}, "structure_before_relaxing_A": {"symbols": ["O", "O", "O", "O", "O", "O", "O", "O", "O", "O", "O", "O", "Hf", "Hf", "Hf", "Hf", "Pb", "Pb", "Pb", "Pb"], "cell": [[5.78, 0.0, 0.0], [0.0, 5.78, 0.0], [0.0, 0.0, 8.250985]], "positions": [[1.3005, 1.5895, -0.206281], [4.1905, 1.3005, 0.206281], [1.5895, 4.4795, -0.206281], [4.4795, 4.1905, 0.206281], [0.288992, 0.0, 2.062746], [2.601008, 2.89, 2.062746], [1.3005, 1.5895, 4.331773], [4.1905, 1.3005, 3.919212], [1.5895, 4.4795, 4.331773], [4.4795, 4.1905, 3.919212], [-0.288992, 0.0, 6.188239], [3.178992, 2.89, 6.188239], [0.0, 0.0, 0.0], [2.89, 2.89, 0.0], [0.0, 0.0, 4.125492], [2.89, 2.89, 4.125492], [2.89, 0.0, 2.062746], [0.0, 2.89, 2.062746], [2.89, 0.0, 6.188239], [0.0, 2.89, 6.188239]]}, "structure_after_relaxing_A": {"symbols": ["O", "O", "O", "O", "O", "O", "O", "O", "O", "O", "O", "O", "Hf", "Hf", "Hf", "Hf", "Pb", "Pb", "Pb", "Pb"], "cell": [[5.78, 0.0, 0.0], [0.0, 5.78, 0.0], [0.0, 0.0, 8.260517]], "positions": [[1.241262, 1.647357, 7.997531], [4.131262, 1.242643, 0.262986], [1.648738, 4.537357, 7.997531], [4.538738, 4.132643, 0.262986], [0.357003, 0.039712, 2.065129], [2.532997, 2.929712, 2.065129], [1.241262, 1.647357, 4.393245], [4.131262, 1.242643, 3.867272], [1.648738, 4.537357, 4.393245], [4.538738, 4.132643, 3.867272], [5.422997, -0.039712, 6.195388], [3.247003, 2.850288, 6.195388], [0.0, 0.0, -0.0], [2.89, 2.89, -0.0], [0.0, 0.0, 4.130258], [2.89, 2.89, 4.130258], [2.907588, -0.073555, 2.065129], [-0.017588, 2.816445, 2.065129], [2.872412, 0.073555, 6.195388], [0.017588, 2.963555, 6.195388]]}}, {"material": "SrHfO₃", "is_an_ordered_model_of_an_alloy": false, "strains_along_the_cell_vectors_in_the_plane_percent": [0.0, 0.0], "principal_strains_in_the_plane_percent": [0.0, 0.0], "strain_along_the_growth_percent": -0.1, "mean_bonds_A": {"Hf–O": 2.082}, "mean_B_O_B_angles_degrees": {"in the plane": 158.0, "across the plane": 157.3}, "electronic_permittivity_r2scan": 4.08, "share_of_exact_exchange": 0.245, "orbitals_of_the_edges_r2scan": {"valence": {"O 2p": 0.979, "Hf 5p": 0.009, "Hf 4f": 0.009}, "conduction": {"O 2p": 0.023, "Hf 5d": 0.977}}, "gap_eV": {"r²SCAN": 4.762, "HSE06": 5.842, "dielectric-dependent hybrid": 6.542, "that hybrid with spin–orbit coupling": 6.437}, "structure_before_relaxing_A": {"symbols": ["O", "O", "O", "O", "O", "O", "O", "O", "O", "O", "O", "O", "Hf", "Hf", "Hf", "Hf", "Sr", "Sr", "Sr", "Sr"], "cell": [[5.78, 0.0, 0.0], [0.0, 5.78, 0.0], [0.0, 0.0, 8.174]], "positions": [[1.3005, 1.5895, -0.204354], [4.1905, 1.3005, 0.204354], [1.5895, 4.4795, -0.204354], [4.4795, 4.1905, 0.204354], [0.288995, 0.0, 2.0435], [2.601005, 2.89, 2.0435], [1.3005, 1.5895, 4.291354], [4.1905, 1.3005, 3.882646], [1.5895, 4.4795, 4.291354], [4.4795, 4.1905, 3.882646], [-0.288995, 0.0, 6.1305], [3.178995, 2.89, 6.1305], [0.0, 0.0, 0.0], [2.89, 2.89, 0.0], [0.0, 0.0, 4.087], [2.89, 2.89, 4.087], [2.89, 0.0, 2.0435], [0.0, 2.89, 2.0435], [2.89, 0.0, 6.1305], [0.0, 2.89, 6.1305]]}, "structure_after_relaxing_A": {"symbols": ["O", "O", "O", "O", "O", "O", "O", "O", "O", "O", "O", "O", "Hf", "Hf", "Hf", "Hf", "Sr", "Sr", "Sr", "Sr"], "cell": [[5.78, 0.0, 0.0], [0.0, 5.78, 0.0], [0.0, 0.0, 8.165971]], "positions": [[1.258834, 1.631939, 7.868337], [4.148834, 1.258061, 0.297634], [1.631166, 4.521939, 7.868337], [4.521166, 4.148061, 0.297634], [0.401186, 0.085236, 2.041493], [2.488814, 2.975236, 2.041493], [1.258834, 1.631939, 4.380619], [4.148834, 1.258061, 3.785352], [1.631166, 4.521939, 4.380619], [4.521166, 4.148061, 3.785352], [5.378814, -0.085236, 6.124478], [3.291186, 2.804764, 6.124478], [0.0, -0.0, 0.0], [2.89, 2.89, 0.0], [0.0, -0.0, 4.082985], [2.89, 2.89, 4.082985], [2.920669, -0.14694, 2.041493], [-0.030669, 2.74306, 2.041493], [2.859331, 0.14694, 6.124478], [0.030669, 3.03694, 6.124478]]}}], "superlattice": {"thicknesses_A": {"PbHfO₃": 22.7, "SrHfO₃": 26.5}, "atoms_held": [1, 3, 6, 8, 11, 14, 17, 20, 23, 26, 29, 31, 34, 36, 39, 42, 45, 48, 51, 53, 56, 59, 63, 66, 70, 73, 76, 79, 82, 85, 89, 92, 95, 98, 102, 105, 108, 111, 115, 118], "structure_before_relaxing_A": {"symbols": ["O", "O", "O", "O", "O", "O", "O", "O", "O", "O", "O", "O", "O", "O", "O", "O", "O", "O", "O", "O", "O", "O", "O", "O", "O", "O", "O", "O", "O", "O", "O", "O", "O", "Hf", "Hf", "Hf", "Hf", "Hf", "Hf", "Hf", "Hf", "Hf", "Hf", "Hf", "Pb", "Pb", "Pb", "Pb", "Pb", "Pb", "Pb", "Pb", "Pb", "Pb", "Pb", "O", "O", "O", "O", "O", "O", "O", "O", "O", "O", "O", "O", "O", "O", "O", "O", "O", "O", "O", "O", "O", "O", "O", "O", "O", "O", "O", "O", "O", "O", "O", "O", "O", "O", "O", "O", "O", "O", "O", "Hf", "Hf", "Hf", "Hf", "Hf", "Hf", "Hf", "Hf", "Hf", "Hf", "Hf", "Hf", "Hf", "Sr", "Sr", "Sr", "Sr", "Sr", "Sr", "Sr", "Sr", "Sr", "Sr", "Sr", "Sr", "Sr"], "cell": [[5.78, 0.0, 0.0], [0.0, 5.78, 0.0], [0.0, 0.0, 49.255828]], "positions": [[1.241262, 1.647357, 48.992842], [1.241262, 1.647357, 7.997531], [1.241262, 1.647357, 16.258048], [4.131262, 1.242643, 8.523503], [4.131262, 1.242643, 16.78402], [1.648738, 4.537357, 48.992842], [1.648738, 4.537357, 7.997531], [1.648738, 4.537357, 16.258048], [4.538738, 4.132643, 8.523503], [4.538738, 4.132643, 16.78402], [0.357003, 0.039712, 2.065129], [0.357003, 0.039712, 10.325646], [0.357003, 0.039712, 18.586163], [2.532997, 2.929712, 2.065129], [2.532997, 2.929712, 10.325646], [2.532997, 2.929712, 18.586163], [1.241262, 1.647357, 4.393245], [1.241262, 1.647357, 12.653762], [1.241262, 1.647357, 20.914279], [4.131262, 1.242643, 3.867272], [4.131262, 1.242643, 12.127789], [4.131262, 1.242643, 20.388306], [1.648738, 4.537357, 4.393245], [1.648738, 4.537357, 12.653762], [1.648738, 4.537357, 20.914279], [4.538738, 4.132643, 3.867272], [4.538738, 4.132643, 12.127789], [4.538738, 4.132643, 20.388306], [5.422997, 5.740288, 6.195388], [5.422997, 5.740288, 14.455905], [3.247003, 2.850288, 6.195388], [3.247003, 2.850288, 14.455905], [3.247003, 2.850288, 22.716422], [0.0, 0.0, 0.0], [0.0, 0.0, 8.260517], [0.0, 0.0, 16.521034], [2.89, 2.89, 8.260517], [2.89, 2.89, 16.521034], [0.0, 0.0, 4.130258], [0.0, 0.0, 12.390775], [0.0, 0.0, 20.651292], [2.89, 2.89, 4.130258], [2.89, 2.89, 12.390775], [2.89, 2.89, 20.651292], [2.907588, 5.706445, 2.065129], [2.907588, 5.706445, 10.325646], [2.907588, 5.706445, 18.586163], [5.762412, 2.816445, 2.065129], [5.762412, 2.816445, 10.325646], [5.762412, 2.816445, 18.586163], [2.872412, 0.073555, 6.195388], [2.872412, 0.073555, 14.455905], [0.017588, 2.963555, 6.195388], [0.017588, 2.963555, 14.455905], [0.017588, 2.963555, 22.716422], [1.258834, 1.631939, 24.460281], [1.258834, 1.631939, 32.626252], [1.258834, 1.631939, 40.792223], [4.148834, 1.258061, 25.055549], [4.148834, 1.258061, 33.22152], [4.148834, 1.258061, 41.387491], [4.148834, 1.258061, 0.297634], [1.631166, 4.521939, 24.460281], [1.631166, 4.521939, 32.626252], [1.631166, 4.521939, 40.792223], [4.521166, 4.148061, 25.055549], [4.521166, 4.148061, 33.22152], [4.521166, 4.148061, 41.387491], [4.521166, 4.148061, 0.297634], [0.401186, 0.085236, 26.799408], [0.401186, 0.085236, 34.965379], [0.401186, 0.085236, 43.13135], [2.488814, 2.975236, 26.799408], [2.488814, 2.975236, 34.965379], [2.488814, 2.975236, 43.13135], [1.258834, 1.631939, 29.138534], [1.258834, 1.631939, 37.304505], [1.258834, 1.631939, 45.470476], [4.148834, 1.258061, 28.543267], [4.148834, 1.258061, 36.709238], [4.148834, 1.258061, 44.875209], [1.631166, 4.521939, 29.138534], [1.631166, 4.521939, 37.304505], [1.631166, 4.521939, 45.470476], [4.521166, 4.148061, 28.543267], [4.521166, 4.148061, 36.709238], [4.521166, 4.148061, 44.875209], [5.378814, 5.694764, 22.716422], [5.378814, 5.694764, 30.882393], [5.378814, 5.694764, 39.048364], [5.378814, 5.694764, 47.214335], [3.291186, 2.804764, 30.882393], [3.291186, 2.804764, 39.048364], [3.291186, 2.804764, 47.214335], [0.0, 0.0, 24.757915], [0.0, 0.0, 32.923886], [0.0, 0.0, 41.089857], [2.89, 2.89, 24.757915], [2.89, 2.89, 32.923886], [2.89, 2.89, 41.089857], [2.89, 2.89, 0.0], [0.0, 0.0, 28.8409], [0.0, 0.0, 37.006871], [0.0, 0.0, 45.172842], [2.89, 2.89, 28.8409], [2.89, 2.89, 37.006871], [2.89, 2.89, 45.172842], [2.920669, 5.63306, 26.799408], [2.920669, 5.63306, 34.965379], [2.920669, 5.63306, 43.13135], [5.749331, 2.74306, 26.799408], [5.749331, 2.74306, 34.965379], [5.749331, 2.74306, 43.13135], [2.859331, 0.14694, 22.716422], [2.859331, 0.14694, 30.882393], [2.859331, 0.14694, 39.048364], [2.859331, 0.14694, 47.214335], [0.030669, 3.03694, 30.882393], [0.030669, 3.03694, 39.048364], [0.030669, 3.03694, 47.214335]]}, "structure_after_relaxing_A": {"symbols": ["O", "O", "O", "O", "O", "O", "O", "O", "O", "O", "O", "O", "O", "O", "O", "O", "O", "O", "O", "O", "O", "O", "O", "O", "O", "O", "O", "O", "O", "O", "O", "O", "O", "Hf", "Hf", "Hf", "Hf", "Hf", "Hf", "Hf", "Hf", "Hf", "Hf", "Hf", "Pb", "Pb", "Pb", "Pb", "Pb", "Pb", "Pb", "Pb", "Pb", "Pb", "Pb", "O", "O", "O", "O", "O", "O", "O", "O", "O", "O", "O", "O", "O", "O", "O", "O", "O", "O", "O", "O", "O", "O", "O", "O", "O", "O", "O", "O", "O", "O", "O", "O", "O", "O", "O", "O", "O", "O", "O", "Hf", "Hf", "Hf", "Hf", "Hf", "Hf", "Hf", "Hf", "Hf", "Hf", "Hf", "Hf", "Hf", "Sr", "Sr", "Sr", "Sr", "Sr", "Sr", "Sr", "Sr", "Sr", "Sr", "Sr", "Sr", "Sr"], "cell": [[5.78, 0.0, 0.0], [0.0, 5.78, 0.0], [0.0, 0.0, 49.255828]], "positions": [[1.294806, 1.587119, 48.922148], [1.241262, 1.647357, 7.997531], [1.242169, 1.645403, 16.247116], [4.131262, 1.242643, 8.523503], [4.134003, 1.244008, 16.776183], [1.595047, 4.477104, 48.922186], [1.648738, 4.537357, 7.997531], [1.640523, 4.528253, 16.266405], [4.538738, 4.132643, 8.523503], [4.543166, 4.128147, 16.783702], [0.276923, -0.131355, 2.063161], [0.357003, 0.039712, 10.325646], [0.339833, 0.104688, 18.587158], [2.61292, 2.758762, 2.06312], [2.532997, 2.929712, 10.325646], [2.528714, 2.812927, 18.584144], [1.300122, 1.582944, 4.407748], [1.241262, 1.647357, 12.653762], [1.276066, 1.613457, 20.958326], [4.133015, 1.233272, 3.90578], [4.131262, 1.242643, 12.127789], [4.12417, 1.232402, 20.410574], [1.589804, 4.472987, 4.407776], [1.648738, 4.537357, 12.653762], [1.651292, 4.535272, 20.925603], [4.536888, 4.123305, 3.905742], [4.538738, 4.132643, 12.127789], [4.53285, 4.137823, 20.390958], [5.41407, 5.69496, 6.199436], [5.422997, 5.740288, 14.455905], [3.255779, 2.805118, 6.199393], [3.247003, 2.850288, 14.455905], [3.245481, 2.799352, 22.701869], [0.009687, 0.040732, -0.021436], [0.0, 0.0, 8.260517], [0.00361, -0.005498, 16.519905], [2.89, 2.89, 8.260517], [2.891692, 2.904806, 16.519614], [0.006184, 0.038131, 4.14169], [0.0, 0.0, 12.390775], [0.00523, -0.024797, 20.658405], [2.883698, 2.928124, 4.141616], [2.89, 2.89, 12.390775], [2.893459, 2.918373, 20.649619], [2.941904, 5.998988, 2.061316], [2.907588, 5.706445, 10.325646], [2.927982, 5.835769, 18.602134], [5.7281, 3.109136, 2.061201], [5.762412, 2.816445, 10.325646], [5.773369, 2.775762, 18.569032], [2.876986, 0.149281, 6.193459], [2.872412, 0.073555, 14.455905], [0.012877, 3.039364, 6.193399], [0.017588, 2.963555, 14.455905], [0.04145, 2.838402, 22.704745], [1.265209, 1.639555, 24.489707], [1.258834, 1.631939, 32.626252], [1.259201, 1.632623, 40.790095], [4.161724, 1.275335, 25.055693], [4.148834, 1.258061, 33.22152], [4.14897, 1.25939, 41.385363], [4.111512, 1.209595, 0.196732], [1.674735, 4.565991, 24.50409], [1.631166, 4.521939, 32.626252], [1.630788, 4.522628, 40.790088], [4.50803, 4.174246, 25.087069], [4.521166, 4.148061, 33.22152], [4.521019, 4.149394, 41.385348], [4.55835, 4.099618, 0.196685], [0.396783, 0.098805, 26.79852], [0.401186, 0.085236, 34.965379], [0.400885, 0.087237, 43.126863], [2.491076, 2.964998, 26.800391], [2.488814, 2.975236, 34.965379], [2.489085, 2.977251, 43.126837], [1.259408, 1.63247, 29.139519], [1.258834, 1.631939, 37.304505], [1.255667, 1.637816, 45.458896], [4.149596, 1.258202, 28.549699], [4.148834, 1.258061, 36.709238], [4.14622, 1.2582, 44.873691], [1.633807, 4.524092, 29.1348], [1.631166, 4.521939, 37.304505], [1.634276, 4.5278, 45.458904], [4.524635, 4.145921, 28.543095], [4.521166, 4.148061, 36.709238], [4.523728, 4.148205, 44.873664], [5.404467, 5.831388, 22.705242], [5.379933, 5.693653, 30.882514], [5.378814, 5.694764, 39.048364], [5.387964, 5.694703, 47.206729], [3.290703, 2.806444, 30.883132], [3.291186, 2.804764, 39.048364], [3.281977, 2.804734, 47.206718], [0.002393, -0.028377, 24.759085], [0.0, 0.0, 32.923886], [-0.00026, 0.001168, 41.087034], [2.900007, 2.898828, 24.765418], [2.89, 2.89, 32.923886], [2.890251, 2.891166, 41.087021], [2.8802, 2.93069, -0.021453], [-0.000192, -0.001337, 28.840998], [0.0, 0.0, 37.006871], [0.0023, 0.004053, 45.165124], [2.8913, 2.891112, 28.841731], [2.89, 2.89, 37.006871], [2.887649, 2.894058, 45.165103], [2.917997, 5.642777, 26.797227], [2.920669, 5.63306, 34.965379], [2.920221, 5.635215, 43.128495], [5.751271, 2.727804, 26.801423], [5.749331, 2.74306, 34.965379], [5.749772, 2.745229, 43.128487], [2.868377, 0.14574, 22.705338], [2.859364, 0.147862, 30.881334], [2.859331, 0.14694, 39.048364], [2.865734, 0.160414, 47.206864], [0.030544, 3.036134, 30.88169], [0.030669, 3.03694, 39.048364], [0.024268, 3.050428, 47.206851]]}}, "run_times": ["r²SCAN relaxation of a strained layer in the DFT code, 4 runs (20 atoms): 33 to 96 s each on 16 vCPUs (AMD EPYC, Intel Xeon).", "r²SCAN bands and permittivity of a strained layer in the DFT code, 2 runs (20 atoms): 98 to 124 s each on 16 vCPUs (AMD EPYC, Intel Xeon).", "r²SCAN, HSE06, dielectric-dependent hybrid and spin–orbit levels of a strained layer in the DFT code, 2 runs (20 atoms): 156 to 177 s each on 16 vCPUs (AMD EPYC).", "r²SCAN relaxation of the superlattice (120 atoms): 349 s on 16 vCPUs (AMD EPYC)."]}